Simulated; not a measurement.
{"material": "amorphous Zn₆₆Si₂₂Ga₁₂ oxide", "nominal_atomic_percent": {"Ga": 5.26, "O": 56.14, "Si": 9.65, "Zn": 28.95}, "how_its_cells_were_made": "The learned potential PET-MAD-S 1.6 cooled 6 melts of about 99 atoms (starting temperature 3400 to 3900 K) at 75 to 86 K/ps, with its pressure corrected to DFT's, to 45% of their starting temperature, and then to 300 K in a few ps. VASP, in r²SCAN+rVV10 without spin, then relaxed each glass's atoms and volume at 0 K. Springs kept the hot anions from pairing. So fast a quench leaves more disorder than a real glass has, and the composition may really crystallise or unmix.", "cell": "Number 3 of 6. One cell's values scatter about the glass's.", "atoms_in_the_cell": {"Ga": 6, "O": 56, "Si": 9, "Zn": 29}, "structure": {"method": "A learned potential's quench, last relaxed in r²SCAN+rVV10 by our DFT code.", "cubic_cell_side_angstrom": 10.681, "positions_angstrom": {"Ga": [[9.07, 0.71, 3.65], [10.12, 6.27, 4.82], [6.39, 5.49, 8.83], [10.19, 9.96, 1.23], [2.21, 0.57, 0.01], [4.71, 8.76, 6.6]], "O": [[1.68, 10.25, 9.24], [0.94, 8.72, 6.23], [10.25, 6.88, 9.12], [6.91, 5.9, 7.12], [9.08, 2.43, 6.27], [9.0, 7.15, 6.02], [7.68, 0.57, 8.53], [7.93, 2.25, 3.19], [6.14, 8.18, 3.07], [5.05, 6.74, 9.08], [9.23, 7.24, 1.68], [0.87, 0.64, 1.35], [0.37, 7.4, 3.72], [10.48, 2.03, 3.32], [10.53, 1.84, 8.49], [3.81, 10.45, 0.36], [6.23, 2.1, 6.95], [5.53, 0.09, 2.67], [5.57, 3.88, 9.22], [7.56, 0.27, 4.79], [4.72, 4.29, 6.63], [1.67, 3.1, 1.98], [1.83, 3.71, 5.49], [7.81, 8.27, 8.13], [0.96, 5.98, 1.59], [10.63, 4.26, 7.38], [0.92, 6.13, 6.01], [8.54, 3.6, 8.66], [4.32, 7.08, 1.53], [9.68, 10.24, 6.91], [4.87, 9.73, 8.17], [2.47, 2.32, 10.26], [9.6, 4.87, 3.82], [4.69, 10.19, 5.45], [9.76, 9.51, 10.17], [4.25, 2.67, 1.55], [4.75, 2.35, 4.78], [0.75, 8.6, 1.37], [1.36, 0.62, 6.07], [3.47, 8.36, 3.73], [6.68, 2.01, 0.26], [4.78, 6.09, 4.0], [8.68, 10.43, 2.08], [6.77, 3.99, 5.02], [6.66, 4.62, 1.76], [2.39, 4.91, 7.91], [3.29, 1.89, 7.47], [2.43, 1.04, 3.51], [3.29, 4.69, 0.29], [2.53, 7.63, 9.82], [10.32, 10.21, 4.33], [7.64, 6.04, 10.1], [6.81, 8.83, 0.05], [6.38, 8.07, 5.94], [3.61, 7.33, 6.53], [9.38, 4.16, 0.82]], "Si": [[0.22, 10.17, 5.84], [4.67, 7.45, 3.08], [0.12, 7.28, 2.11], [5.63, 3.19, 5.89], [1.2, 1.63, 2.67], [2.9, 3.25, 0.85], [1.37, 4.66, 6.66], [7.59, 7.36, 6.83], [9.69, 2.98, 7.68]], "Zn": [[3.79, 3.56, 8.3], [5.02, 6.03, 5.95], [2.1, 7.71, 5.04], [8.17, 5.71, 1.39], [5.94, 4.68, 3.44], [2.66, 2.01, 5.35], [8.03, 2.87, 1.35], [3.79, 10.34, 3.59], [9.6, 0.13, 8.78], [2.64, 6.43, 0.72], [10.59, 7.51, 7.34], [0.75, 8.37, 9.88], [4.75, 0.78, 7.01], [6.98, 2.36, 9.0], [8.02, 0.73, 6.6], [9.45, 5.07, 9.68], [5.52, 7.44, 0.1], [8.66, 3.42, 4.66], [8.56, 7.85, 9.96], [6.46, 9.45, 4.5], [3.52, 9.27, 9.5], [5.17, 0.99, 0.94], [3.24, 6.53, 8.39], [6.21, 1.53, 3.77], [1.59, 1.1, 7.93], [5.49, 3.81, 0.47], [6.93, 9.58, 1.8], [0.03, 4.3, 2.24], [6.7, 9.7, 9.0]]}}, "density": {"method": "The volume that VASP's r²SCAN+rVV10 gave after the learned potential's quench.", "known_error": "It was 4% from the measured density (root mean square) in 45 oxide glasses and dense films.", "g_per_cm3": 4.72}, "thermal_conductivity": {"method": "Calculated by the harmonic theory of Allen and Feldman, in r²SCAN+rVV10 without spin, by our plane-wave PAW DFT code. That relaxed the cell's atoms again at its volume, to 0.003 eV/Å, and found its force constants by perturbation theory, at 500 eV and Γ. They were interpolated to 4×4×4 wavevectors, with the long-ranged forces of the Born charges. A mode's diffusivity sums its couplings to the others by the heat flux, and we gave that sum's delta function a Gaussian's standard deviation of 1.1 meV, which is four spacings of the lower half of the modes. The modes have Bose–Einstein statistics, and the structure is frozen at every temperature. Anharmonicity, the long free paths of sound waves, any electrons' heat and a film's interfaces are left out.", "known_error": "It usually reads low, and it failed its check on films. For about 55 bulk oxide glasses at room temperature, it gave a median 0.8 of the measured value, and 0.65 to 1.1 for eight in ten. About a quarter of those were measured as diffusivities, which we multiplied by our own heat capacities. For 19 oxide and nitride films the median was 0.8 too, but that range was 0.5 to 1.6, and it predicted the changes between one laboratory's films no better than assuming none. In–Zn and In–Ga–Zn oxides read 0.45 to 0.75, and no oxide of Hf or Zr could be checked. Other temperatures are nearly unchecked, and the cold values can be much lower still, as Si₃N₄'s was at 100 K.", "at_300_k_w_per_m_k": 0.684, "along_x_y_and_z_at_300_k_w_per_m_k": [0.689, 0.68, 0.683], "by_temperature_w_per_m_k": {"100 K": 0.425, "150 K": 0.536, "200 K": 0.605, "250 K": 0.652, "300 K": 0.684, "400 K": 0.725, "500 K": 0.749, "600 K": 0.763}}, "dielectric_response": {"method": "Perturbation theory in r²SCAN+rVV10 by our DFT code, on a shifted 2×2×2 mesh, with the ions' part from the harmonic modes at Γ. One soft mode can dominate that part in a cell.", "known_error": "These weren't themselves checked against measurements. In 356 oxide cells both constants were a median 2% above those of a method in VASP, whose static constant erred by about 25% against measured oxides. That one was 1.6 to 1.8 times too high for five of nine films with much La or Zr, and only 0.4 to 0.6 of the four highest measured constants, those of Nb₂O₅, SrTa₂O₆, LaLuO₃ and a bismuth borate.", "electronic_dielectric_constant": 3.4, "static_dielectric_constant": 10.3, "mean_born_charges_e": {"Ga": 2.78, "O": -1.89, "Si": 3.17, "Zn": 2.1}}, "run_times": ["r²SCAN+rVV10 relaxation, perturbation theory with a field and Allen–Feldman sums in our DFT code (100 atoms): 516 s on 16 vCPUs (AMD EPYC)."]}